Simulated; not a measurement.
{"formula": "ZrNiRhAl", "space_group": "F-43m", "property": "Bader charges", "method": {"name": "r²SCAN, with Bader's analysis of the density", "program": "our DFT code", "known_error": "In our tests on over 100 crystals, our DFT code's and VASP's mean charges of an element differed by 0.01 e in the median, and by about 0.3 e at most, in perchlorates, where our DFT code's match a calculation with all the electrons."}, "notes": ["A Bader charge is not an oxidation state: in a salt it's usually smaller, and in an alloy it also counts how the atoms share the space.", "Our own script averages the atoms' charges, and gives any maximum of the density on a bond between two like atoms of a non-metal or metalloid to those atoms.", "Electrons between the atoms, as in an electride, count as an atom's unless the density has a maximum there."], "caution": "The crystal's structure or ground state is in some doubt; see the notes after the results.", "values": {"mean_charges_e": {"Zr": 1.62, "Ni": -0.88, "Rh": -2.09, "Al": 1.35}, "mean_basin_volumes_Å3": {"Zr": 12.5, "Ni": 15.7, "Rh": 22.9, "Al": 8.8}}, "structure": {"cell": {"a": 6.21}, "sites": [["Zr", "4a", 0, 0, 0], ["Ni", "4c", 0.25, 0.25, 0.25], ["Rh", "4d", 0.75, 0.75, 0.75], ["Al", "4b", 0.5, 0.5, 0.5]], "relaxed_in": "r²SCAN", "starting_structure": "a calculated one from the Open Quantum Materials Database"}, "ground_state": {"method": "r²SCAN", "program": "our DFT code", "energy_above_hull_meV_per_atom": 57, "magnetic_order": "antiferromagnetic"}, "notes_on_the_results": {"notes": ["The remaining notes are on the crystal's structure and ground state.", "Only some starts reach its moments, and DFT often gives such a metal moments that the real one lacks, so this one's may not be real."]}, "run_times": {"this_property": ["Our DFT code, r²SCAN single point with Bader charges (8 atoms, 864 k-points, spin-polarised): 14 s on 16 vCPUs (AMD EPYC)."]}}